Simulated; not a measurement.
{"formula": "TlAuS", "space_group": "Pmma", "property": "Bader charges", "method": {"name": "r²SCAN+rVV10, with Bader's analysis of the density", "program": "our DFT code", "known_error": "In our tests on over 100 crystals, our DFT code's and VASP's mean charges of an element differed by 0.01 e in the median, and by about 0.3 e at most, in perchlorates, where our DFT code's match a calculation with all the electrons."}, "notes": ["A Bader charge is not an oxidation state: in a salt it's usually smaller, and in an alloy it also counts how the atoms share the space.", "Our own script averages the atoms' charges, and gives any maximum of the density on a bond between two like atoms of a non-metal or metalloid to those atoms.", "The values leave out spin–orbit coupling.", "The remaining notes are on the crystal's structure and ground state.", "Without spin–orbit coupling, a narrow gap in r²SCAN+rVV10 of a compound of Sb, Te, Hg or Tl can be too wide as well as too narrow."], "structure": {"cell": {"a": 6.456, "b": 4.441, "c": 5.404}, "sites": [["Tl", "2e", 0.25, 0, 0.3019], ["Au", "2b", 0, 0.5, 0], ["S", "2f", 0.25, 0.5, 0.6918]], "relaxed_in": "r²SCAN+rVV10", "starting_structure": "a calculated one, made by putting other elements into a structure from the Materials Project or the Crystallography Open Database and relaxing it with the learned potential PET-OMat"}, "values": {"mean_charges_e": {"Tl": 0.59, "Au": 0.0, "S": -0.59}, "mean_basin_volumes_Å3": {"Tl": 27.9, "Au": 24.2, "S": 25.4}}, "ground_state": {"method": "r²SCAN+rVV10", "program": "our DFT code", "energy_above_hull_meV_per_atom": 22, "magnetic_order": "none"}, "run_times": {"this_property": ["Our DFT code, r²SCAN+rVV10 single point with Bader charges (6 atoms, 588 k-points): 40 s on 4 vCPUs (Intel Xeon)."]}}